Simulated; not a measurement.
{"formula": "Cu2HfTe2Se", "space_group": "C2/m", "property": "point defect", "of": {"defect": "N on Se's site"}, "method": {"name": "HSE06 supercell at one k-point, with the atoms held where r²SCAN left them after a search in PBEsol, and corrected for its size", "program": "VASP 6.6.1, with our DFT code for the band gap and the permittivities, and pydefect 0.10.1 for the correction"}, "notes": ["Charges from +1 to −1 were calculated, in a supercell of 48 atoms whose images lie 10.8 Å apart. There, at one mean-value k-point, away from Γ, VASP relaxed ten defect structures with PBEsol, and then, with r²SCAN, the best at each charge that the defect held. A relaxation stops, often at its first step in the second functional, once it is predicted to gain under 4 meV more in the first or 8 meV in the second, and that gain is counted. One that runs out of steps may have up to 50 meV left. The size correction (after Kumagai and Oba) uses a static permittivity of 11 to 20 by axis.", "Only the nearest neighbours are listed, so longer bonds may be left out.", "A shallow level's depth isn't the hybrid's own, since the model takes its mass and permittivity from the study in r²SCAN.", "The remaining notes are on the crystal's structure and ground state.", "r²SCAN puts Cu's and Ag's filled d levels too high, so such a compound's gap is typically 0.6 to 1.1 eV too narrow, and can close."], "caution": "Some of these results are doubtful; see the notes after them.", "structure": {"cell": {"a": 19.885, "b": 4.021, "c": 7.238, "beta": 98.39}, "sites": [["Cu", "4i", 0.0451, 0, 0.1569], ["Cu", "4i", 0.287, 0, 0.5761], ["Hf", "4i", 0.3579, 0, 0.9488], ["Te", "4i", 0.2498, 0, 0.2166], ["Te", "4i", 0.419, 0, 0.6294], ["Se", "4i", 0.083, 0, 0.854]], "relaxed_in": "r²SCAN", "starting_structure": "a calculated one from the Open Quantum Materials Database"}, "values": {"host_band_gap_eV": 0.89, "stable_charges": [0, -1], "transition_levels": [{"charges": "0/-1", "above_valence_band_eV": 0.02, "below_conduction_band_eV": 0.86, "kind": "shallow acceptor"}]}, "ground_state": {"method": "r²SCAN", "program": "our DFT code", "energy_above_hull_meV_per_atom": 14, "magnetic_order": "none"}, "notes_on_the_results": {"notes": ["VASP then ran HSE06 on two of the defect's structures and on the perfect cell, with the atoms held. Those are the states that were stable in r²SCAN or might become so, and the hybrid hasn't tested any other charge. The valence-band top is the perfect cell's highest level, moved by r²SCAN's step from its k-point to the true top, and the gap of 0.9 eV is HSE06's by our DFT code. These values leave out spin–orbit coupling, which narrows the ground state's gap by 0.09 eV.", "As the Fermi level rises through the gap, the defect's charge goes from 0 to −1. (0/−1) is shallow: no deeper state of its hole was found, and a hydrogen-like model with a calculated band mass of 0.35 free-electron masses binds it by roughly 0.024 eV. No positive state was found to be stable in the gap.", "Counting from the valence-band top, the study from r²SCAN's energies, in the same gap, has (0/−1) shallow, about 0.024 eV from the valence-band top by a hydrogen-like model.", "At a charge of −1, it has 2 Hf at 2.01 Å and 2 Cu at 2.07 to 2.15 Å, where Se had 2 Cu at 2.42 to 2.54 Å and 2 Hf at 2.64 Å, and lies 0.7 Å off the site.", "In HSE06 some of the charge is in a band at a charge of 0, so that state is left out.", "These further numbers aren't settled. A state at a charge of 0 isn't counted, since some of the charge is in a band. If it is counted, then by HSE06's own states, at 0 and −1, (0/−1) lies 0.08 eV inside the valence band. The energy of so spread a hole depends on the cell. At its one k-point, the perfect crystal's highest filled level lies 0.33 eV below the valence-band top, and the hole gains up to 0.11 eV by exchange with itself."], "on_the_method": {"known_error": "Only two deep acceptors' levels were checked, which were 0.06 and 0.13 eV deeper than measured."}}, "run_times": {"this_property": ["Our DFT code, r²SCAN single point (12 atoms, 36 k-points): 14 s on 4 vCPUs (AMD EPYC).", "Our DFT code, HSE06 single point with band energies (12 atoms, 64 k-points, bands at 4 k-points): 6.8 min on 16 vCPUs (AMD EPYC).", "Our DFT code, HSE06 single point (12 atoms, 64 k-points): 3.2 min on 16 vCPUs (AMD EPYC).", "Our DFT code, r²SCAN single point with band energies (12 atoms, 80 k-points, bands at 4 k-points): 19 s on 4 vCPUs (AMD EPYC).", "Our DFT code, r²SCAN DFPT Γ-point phonons, permittivity and Born charges with their ground state (12 atoms, 135 k-points, 375-point k-mesh for the density and further k-points of its own for the field's response): 5.8 min on 16 vCPUs (AMD EPYC).", "pydefect, finite-size charge corrections, 10 runs: 2 to 3 s each on 4 vCPUs, summing to 22 s.", "Its runs, timed or not, include those on the perfect crystal, and the semilocal search for the defect's structures."]}}